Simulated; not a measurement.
{"formula": "La2PdSn3", "space_group": "Pmm2", "property": "optical response and colour of a metal", "method": {"name": "r²SCAN", "program": "dft", "known_error": "In our tests on 21 metals, its reflectance near 633 nm missed the measured one by 4 percentage points in the median, but by 19 to 28 in copper, TiN and AuAl₂, and in an earlier test by 38 in VN."}, "notes": ["The spectrum is that of independent particles, without local fields or spin–orbit coupling. The free electrons' damping isn't calculated, but taken as 0.1 eV. The transitions between bands are smeared by 0.1 eV, and their lifetimes, which would smooth peaks and dips, are left out.", "A reflectance is a flat surface's at normal incidence, and the colour is that of its mirror reflection in daylight. They and ε are means over polarisations. The film is free-standing and has that mean ε, and the sunlight is AM1.5G. The sphere is far smaller than the wavelength, and a value for a range is a mean over photon energy.", "r²SCAN misplaces the f levels of La, so the transitions from or to them are unreliable.", "The lowest plasmon is taken as the first energy at which ε₁ rises through zero with an ε₂ under 2, or under 5 if that zero is sharp. The strongest peak of energy loss can lie far higher. Over 8 eV ε₁ often grazes zero, so the plasmon can be many eV wide, and another zero could have counted. Its energy hasn't been tested against measurement."], "structure": {"cell": {"a": 4.392, "b": 4.789, "c": 7.974}, "sites": [["La", "1a", 0, 0, 0], ["La", "1b", 0, 0.5, 0.4921], ["Pd", "1c", 0.5, 0, 0.3092], ["Sn", "1c", 0.5, 0, 0.6373], ["Sn", "1d", 0.5, 0.5, 0.1782], ["Sn", "1d", 0.5, 0.5, 0.8257]], "relaxed_in": "r²SCAN", "starting_structure": "a calculated one from the Alexandria database"}, "values": {"unscreened_plasma_energy_of_free_electrons_eV": 2.46, "least_unscreened_plasma_energy_over_polarisations_eV": 2.16, "polarisation_of_plasmon_and_onset": "along b", "lowest_plasmon_eV": 12.37, "interband_onset_eV": null, "reflectance_percent": {"450 nm": 50, "550 nm": 48, "633 nm": 53, "650 nm": 53}, "permittivity_at_633_nm": {"ε1": 0.07, "ε2": 20}, "interband_ε2": {"0.5 eV": 37, "0.75 eV": 35, "1 eV": 28, "1.25 eV": 33, "1.5 eV": 25, "2 eV": 19, "3 eV": 12, "5 eV": 8.2}, "colour_CIELAB": {"L*": 76, "a*": 3, "b*": 0, "C*": 3}, "sunlight_absorbed_by_an_opaque_piece_percent": 47, "daylight_through_a_10_nm_film_percent": 27, "width_of_hyperbolic_range_eV": 0.0, "absorption_of_a_small_sphere_in_water_um2_per_um3": {"400 to 700 nm": 16, "700 to 1350 nm": 5.1}, "mean_interband_ε2_from_800_to_2500_nm": 31}, "ground_state": {"method": "r²SCAN", "program": "dft", "energy_above_hull_meV_per_atom": 43, "magnetic_order": "none"}, "notes_on_the_results": {"notes": ["The free electrons' plasma energy is 2.46 eV (2.5 along a, 2.7 along b and 2.2 along c). The plasmon is given for light polarised along b, where the crystal conducts best. That polarisation's ε₁ first rises through zero at 0.49 eV, but with an ε₂ of 42 that is too damped to count as a plasmon. The lowest zero that is sharp, or has little loss, is the plasmon at 12.37 eV.", "For light polarised along b, the ε₂ of the transitions between bands is already over 1 at 0.3 eV, the lowest energy that is looked at, so no onset is given. A clear window, in which it stays under 1 just above the plasmon, is looked for only where the plasmon lies under 5 eV.", "At 633 nm, by axis, ε is 3.4 + 14i along a, −1.5 + 23i along b and −1.7 + 23i along c. Depending on the polarisation, it reflects 44% along a, 57% along b and 57% along c, a contrast of 13 points.", "The absorption of a small sphere of it in water has no strong, clear peak between 0.5 and 5 eV, but rises to 63 μm² per μm³ by 5 eV. The sphere's plasmon needs ε₁ near −3.5 and a small ε₂.", "From 1.81 eV to 2.88 eV, ε₁ is negative for one polarisation and positive for another, and that is the widest of several such stretches. But to count as hyperbolic it has to be larger in size than ε₂ in both, and no such range is 0.05 eV wide. Within that stretch it comes nearest at 2.08 eV, where ε is 3.5 + 13i along a, −2.4 + 19i along b and −1.6 + 20i along c."]}, "run_times": {"this_property": ["r²SCAN single point with independent-particle optics (6 atoms, 336 k-points, 168-point k-mesh for the optics, 118 bands, k·p interpolation between the k-points): 2.2 min on 4 vCPUs (Intel Xeon)."]}}